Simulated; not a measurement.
{"title": "A matched pair for the selective deposition of Ga₂O₃: GaMe₃, with aniline as the inhibitor, on Mo(110) and on Al₂O₃", "precursor": "GaMe₃ [trimethylgallium]", "inhibitor": "aniline", "co-reactant": "H₂O [water]", "series": ["Selective deposition: each precursor, after aniline, on two surfaces. The first is bare Mo(110), and the second is amorphous Al₂O₃ with 7.2 OH per nm²"], "method": "Plane-wave PAW DFT, on periodic slabs. Learned potentials quenched any glass and proposed the poses and paths, and r²SCAN+rVV10 refined the lowest, so it gives the structures, bond lengths and charges. The other functionals' energies are single points on those structures, with hybrids only where the slab has a gap. A lower pose or path may exist, and only a few sorts of first reaction were searched. On a layer those were up to three sorts at what is left of the surface, and one attack on the inhibitor.", "known_errors": "Such calculations failed our test of whether they predict a measured selectivity. A kinetic rule, which we fixed beforehand, turned their energies into a call of growth on one surface, on the other, or with no selectivity. It was right for 22 of 50 published cases (44%), where always saying “no selectivity” is right for 25. Of the 25 selective cases it got 6 and had 3 backwards, and it called 9 of the other 25 selective. Where all the functionals agreed it was right for 19 of 38. On 24 further cases it got 11, as does that same guess. This tests the slabs, the energies and that rule together, and says nothing of any one energy's accuracy. The simpler comparisons of rates that are given here weren't tested themselves, and neither they nor the methods' agreement should be read as a forecast of whether or where a film grows. Each surface is one small, ideal patch, which is taken to stay as it is. A rate is that of the most reactive site that was found, however scarce, so a face with few such sites can seem as reactive as one with many. Steps, grain boundaries, dirt, later reactions, the precursor's decomposition in the gas and the growth of nuclei are left out, so a ratio of first steps' rates isn't a film's selectivity. This method's transition states missed our check against measurements: r²SCAN+rVV10 put 18 of 19, mostly of small molecules on silicon and metals, lower against the gas than experiments do, and was off by 0.38 eV on average (76% of their mean size, or 3.7 decades in a rate at 250 °C), and rev-vdW-DF2 by 0.30 eV (59%). A second check judged r²SCAN+rVV10's mean errors by pass marks that we fixed beforehand. Its measurements are mostly of small molecules, and its desorptions mostly of weakly bound ones, near 200 K. The 55 free-energy barriers to desorption from metals were 22% off, mostly too high, which passes, but is no better than guessing one value for all (rev-vdW-DF2 was 30% off, mostly too low, and misses). Without Au and Ag r²SCAN+rVV10's error is 32%, which would miss. The 31 on bare oxides and graphite were 18% off, which passes (rev-vdW-DF2 was 29% off, and misses). The 20 prefactors of desorption were 1.5 decades off, mostly too high, which only just passes, but is no better than guessing one value for all. The 16 free-energy barriers to a first reaction on metals were 26% off, mostly too low, which misses (rev-vdW-DF2 was 26% off, mostly too low, and misses). The 14 free-energy barriers to a layer's decomposition on metals were 51% off, mostly too high, which misses, and is no better than guessing one value for all (rev-vdW-DF2 was 50% off, and misses). The worst was four times too high, in a perfect layer that left its fragments no free site, and 3 more layers gave no value. The 10 chances that a precursor reacts at a collision were 4.2 decades off, too high in 8, which misses, and is no better than guessing one value for all (rev-vdW-DF2 was 4.0 decades off, too high in 8, and misses). About half of those references are our estimates from the dose that saturates a face, whereas the calculation is for its best site. The 12 chances that H₂ or CH₄ reacts at a collision with a metal were 1.6 decades off, too high in 12, which passes (rev-vdW-DF2 was 1.0 decades off, too high in 10, and passes). The 43 full layers' densities were 27% off, which misses. On metals the outcome was right for 42 of 43 molecules that react on heating, and 18 of 27 that leave whole, which misses. Another 5 of its slowest cases hadn't ended. No rate was checked for a precursor of Mo, Ru or Hf, on a native oxide, or for any precursor on a layer. The Al₂O₃ slab isn't in its lowest form. The values here count from the slab as it was prepared, unless they say otherwise.", "definitions": "Energies are electronic ones, in eV, with no zero-point term. A binding energy, a top and a reaction energy count from the surface and the molecule apart, and are negative where they lie lower. A reaction's top is its highest saddle, or what stands in for one, and its products may lie higher still. Its barrier is that top above the whole molecule's bound state, as it's given. No barrier was searched between that state and the gas or a path's start, so the desorption barrier is taken as the binding's size. A reaction's values are those of the site where its path was followed, and its product may lie lower at another. A table of the fastest reaction's rates takes each method's own fastest at each temperature. But on a layer each reaction's way in from the gas was followed too, and gives the top where it's the harder step. A layer's loss counts from the intact layer, with any co-reactant apart. It's that of one of the better-held molecules, so a weaker one may go sooner, and the last ones later. A method that has no value for it is given r²SCAN+rVV10's in the fates. Those and the uptakes are a freshly dosed layer's, before any co-reactant. A star marks what is bound to the surface, and ·H a molecule or ligand that has taken up a hydrogen.", "rates": {"about": "Rates are by transition-state theory, from each named method's energies on r²SCAN+rVV10's structures, with a value for each temperature. The spread is the range of the methods' logarithms. rev-vdW-DF2 and optB88-vdW are close kin, so their agreement shows little. Gases are ideal, with their translation, rigid rotation, symmetry number and spin. Calculated vibrations are r²SCAN+rVV10's harmonic ones, of the whole molecule and of the surface's light atoms that it engages. A small imaginary one counts as real, and any under 50 cm⁻¹ is raised to that. Estimated vibrations come from a rule of ours, which turns a gas's rigid motions into soft vibrations and is fitted to calculated ones, so their prefactors are only typical ones. On 919 calculated states, most of them outside that fit, it misses the free energy's thermal part by 12% on average (about 13-fold in a rate at 280 °C), and by far more with bulky ligands, so it's shifted to match a like calculated state where there is one. For a bulky precursor that is bonded or reacting on an insulator's layer, that shift instead comes from fits of ours to how tightly its structure is held, made on about 4,000 calculated states. With each face left out in turn, they miss those states' thermal part by 5% on average (about threefold in a rate at 250 °C). They're less sure in the most crowded states, and at a top that is no saddle. On a conductor's layer the same fits are used, and are less sure, since they were made on insulators. They're corrected there by half of their mean miss on the clean face, for that precursor or else for others. Every site is taken to cover 0.2 nm², to match the calculated one, to ignore its neighbours and to trap each molecule that strikes it while it's empty. Desorption follows from that by detailed balance. “At once” marks a constant over kT/h, about 10¹³ s⁻¹, where this theory fails and no spread is given. A reaction's rate is how fast an unreacted site is converted for good, if that were its only reaction. A product can fall back until its by-product leaves, or until a further step uses it up, which is assumed to take a second. Only the time that a site spends unreacted is counted, so a rate can exceed that step's. A reaction with no barrier, whose product lies below the bound molecule, is taken straight from the gas, with no wait as that molecule, so its rate is an upper limit. A layer's group that leaves as a molecule counts as lost only once it's in the gas. An H atom that splits off an arriving molecule on a metal is assumed not to return. The rate includes the wait for a molecule, so it can't exceed the collisions, and methods that all reach that limit may still differ on the barrier. Tunnelling, other conformers and a weakly bound molecule's free gliding are left out, so the spread isn't the whole error. These are single steps on an ideal face, and not rates of growth.", "celsius": [150, 250, 350], "pressures_Pa": {"precursor": 10, "inhibitor": 100, "co-reactant": 100}}, "surfaces": {"Mo(110)": {"is": "bare Mo(110)", "work_function_eV": {"r²SCAN+rVV10": 4.74}}, "Al₂O₃": {"is": "amorphous Al₂O₃ with 7.2 OH per nm²", "note": "This is one patch of 1.1 nm² of one glass, whose sites differ from each other and from other patches'.", "slab's_band_edges_from_the_vacuum_eV": {"r²SCAN+rVV10": {"highest_filled": -6.72, "lowest_empty": -2.14}, "HSE06-D3(BJ)": {"highest_filled": -7.6, "lowest_empty": -1.92}}}}, "precursor_on_the_clean_surfaces": {"Mo(110)": {"cell": "1.12 nm², 64 atoms before the gas, 3×3 k-points and 510 eV", "doubts": ["Some of these results are doubtful; see the notes after them."], "whole_molecule": {"held_by": "3 bonds between its Ga and the face's Mo and 3 bonds between its C and the face's Mo", "shortest_distances_Å": {"its Ga to the face's Mo": 2.7, "its C to the face's Mo": 2.58}, "its_most_stretched_bond": "Ga–C, by 4%", "bader_charge_of_the_bound_molecule_e": -0.54, "binding_energy_eV": {"r²SCAN+rVV10": -1.99, "rev-vdW-DF2": -1.65, "optB88-vdW": -1.59, "spread": "0.40 eV (20%)"}, "vibrations": "calculated", "desorption": {"log10_prefactor_per_second_at_250_C": 19.2, "log10_rate_constant_per_second": {"r²SCAN+rVV10": [-4.3, 0.2, 3.2], "rev-vdW-DF2": [-0.3, 3.5, 6.0], "optB88-vdW": [0.5, 4.1, 6.5], "spread": [4.8, 3.9, 3.3]}}}, "fastest_reaction_by_r²SCAN+rVV10_at_250_C": {"equation": "GaMe₃ → GaMe₂* + Me*", "doubts": ["Some of these results are doubtful; see the notes after them."], "sort": "scission of its Ga–Me bond", "bader_charge_of_the_gas's_atoms_at_its_end_e": -0.86, "reaction_energy_eV": {"r²SCAN+rVV10": -2.89, "rev-vdW-DF2": -2.57, "optB88-vdW": -2.48, "spread": "0.41 eV (14%)"}, "vibrations": "calculated", "notes_on_the_results": {"doubts": ["No barrier was found on the path to its product, so its rate is an upper limit."]}}, "log10_rate_of_the_fastest_reaction_per_site_per_second": {"r²SCAN+rVV10": [4.4, 4.3, 4.3], "rev-vdW-DF2": [4.4, 4.3, 4.3], "optB88-vdW": [4.4, 4.3, 4.3], "spread": [0.0, 0.0, 0.0]}, "other_reactions": [{"equation": "GaMe₃ → C₃H₈Ga* + H*, by C–H scission", "r²SCAN+rVV10": {"reaction_energy_eV": -2.44}}], "notes_on_the_results": {"doubts": ["The search for poses also met a reacted state (GaMe₃ → GaCH₃* + CH₃* + CH₃*) at about -3.8 eV in r²SCAN+rVV10, below the bound molecule and every product on the surface that is given. No path to it is given, so the molecule may be held more firmly than these values and rates suggest."]}}, "Al₂O₃": {"cell": "1.11 nm², 111 atoms before the gas, 1×1 k-points and 540 eV", "doubts": ["Some of these results are doubtful; see the notes after them."], "whole_molecule": {"held_by": "1 bond between its Ga and the face's O", "shortest_distances_Å": {"its Ga to the face's O": 2.06}, "bader_charge_of_the_bound_molecule_e": -0.04, "binding_energy_eV": {"r²SCAN+rVV10": -1.35, "rev-vdW-DF2": -1.08, "optB88-vdW": -1.25, "HSE06-D3(BJ)": -1.38, "ωB97M-V": -1.34, "spread": "0.30 eV (22%)"}, "vibrations": "calculated", "desorption": {"log10_prefactor_per_second_at_250_C": 18.4, "log10_rate_constant_per_second": {"r²SCAN+rVV10": [3.8, 6.6, 8.5], "rev-vdW-DF2": [7.1, 9.3, 10.7], "optB88-vdW": [5.1, 7.6, 9.4], "HSE06-D3(BJ)": [3.5, 6.4, 8.3], "ωB97M-V": [4.0, 6.7, 8.6], "spread": [3.6, 2.9, 2.4]}}}, "fastest_reaction_by_r²SCAN+rVV10_at_250_C": {"equation": "O–H* + GaMe₃ → O–GaMe₂* + CH₄", "sort": "exchange of its Me with the face's O–H", "lengths_at_its_top_Å": {"O–H, parting": 1.25, "Ga–C, parting": 2.16, "H–C, forming": 1.39, "Ga–O, forming": 3.0}, "barrier_eV": {"r²SCAN+rVV10": 0.45, "rev-vdW-DF2": 0.41, "optB88-vdW": 0.4, "HSE06-D3(BJ)": 0.59, "ωB97M-V": 0.62, "spread": "0.22 eV (49%)"}, "top_eV": {"r²SCAN+rVV10": -0.9, "rev-vdW-DF2": -0.67, "optB88-vdW": -0.85, "HSE06-D3(BJ)": -0.79, "ωB97M-V": -0.73, "spread": "0.23 eV (26%)"}, "reaction_energy_with_the_by_product_in_the_gas_eV": {"r²SCAN+rVV10": -2.35, "rev-vdW-DF2": -2.09, "optB88-vdW": -2.29, "HSE06-D3(BJ)": -2.31, "ωB97M-V": -2.32, "spread": "0.26 eV (11%)"}, "desorption_barrier_of_the_by_product_eV": {"r²SCAN+rVV10": 0.18, "rev-vdW-DF2": 0.18, "optB88-vdW": 0.26, "HSE06-D3(BJ)": 0.23, "ωB97M-V": 0.2, "spread": "0.08 eV (44%)"}, "vibrations": "calculated", "log10_prefactor_per_second_at_250_C": 12.9}, "log10_rate_of_the_fastest_reaction_per_site_per_second": {"r²SCAN+rVV10": [4.4, 4.3, 4.3], "rev-vdW-DF2": [4.4, 4.3, 3.9], "optB88-vdW": [4.4, 4.3, 4.3], "HSE06-D3(BJ)": [4.4, 4.3, 4.2], "ωB97M-V": [4.4, 4.3, 4.1], "spread": [0.0, 0.0, 0.4]}, "other_reactions": [{"equation": "GaMe₃ → GaMe₂* + Me*", "r²SCAN+rVV10": {"reaction_energy_eV": -0.67}, "notes_on_the_results": {"doubts": ["At 250 °C its product mostly falls back."]}}], "notes_on_the_results": {"doubts": ["One of the face's protons moved to, or well towards, another atom under the bound molecule. The binding includes that, and no barrier to it was searched for."]}}}, "inhibitor_on_the_clean_surfaces": {"Mo(110)": {"cell": "1.12 nm², 64 atoms before the gas, 3×3 k-points and 510 eV", "whole_molecule": {"held_by": "10 bonds between its C and the face's Mo and 1 bond between its N and the face's Mo", "shortest_distances_Å": {"its C to the face's Mo": 2.2, "its N to the face's Mo": 2.3}, "its_most_stretched_bond": "C–C, by 5%", "bader_charge_of_the_bound_molecule_e": -0.97, "binding_energy_eV": {"r²SCAN+rVV10": -3.47, "rev-vdW-DF2": -3.16, "optB88-vdW": -2.94, "spread": "0.53 eV (15%)"}, "vibrations": "calculated", "desorption": {"log10_prefactor_per_second_at_250_C": 19.2, "log10_rate_constant_per_second": {"r²SCAN+rVV10": [-22.3, -14.3, -9.0], "rev-vdW-DF2": [-18.6, -11.3, -6.4], "optB88-vdW": [-16.0, -9.2, -4.7], "spread": [6.3, 5.1, 4.3]}}}, "fastest_reaction_by_r²SCAN+rVV10_at_250_C": {"equation": "aniline → NHPh* + H*, by N–H scission", "doubts": ["Some of these results are doubtful; see the notes after them."], "sort": "scission of its N–H bond", "lengths_at_its_top_Å": {"N–H, parting": 1.4}, "bader_charge_of_the_gas's_atoms_at_its_end_e": -1.69, "barrier_eV": {"r²SCAN+rVV10": 0.92, "rev-vdW-DF2": 0.9, "optB88-vdW": 0.92, "spread": "0.02 eV (2%)"}, "top_eV": {"r²SCAN+rVV10": -2.55, "rev-vdW-DF2": -2.26, "optB88-vdW": -2.02, "spread": "0.53 eV (21%)"}, "reaction_energy_eV": {"r²SCAN+rVV10": -3.72, "rev-vdW-DF2": -3.34, "optB88-vdW": -3.16, "spread": "0.56 eV (15%)"}, "vibrations": "calculated", "log10_prefactor_per_second_at_250_C": 13.4, "notes_on_the_results": {"doubts": ["By r²SCAN+rVV10 at 250 °C its H could return within a second, so its rate holds only if that H is carried off.", "Its reaction energy is that of a lower form of the product, to which no way was calculated."]}}, "log10_rate_of_the_fastest_reaction_per_site_per_second": {"r²SCAN+rVV10": [4.4, 5.3, 5.3], "rev-vdW-DF2": [5.3, 5.3], "optB88-vdW": [4.4, 5.3, 5.3]}, "other_reactions": [{"equation": "aniline → C₆H₆N* + H*, by C–H scission", "r²SCAN+rVV10": {"reaction_energy_eV": -3.48}}]}, "Al₂O₃": {"cell": "1.11 nm², 111 atoms before the gas, 1×1 k-points and 540 eV", "whole_molecule": {"held_by": "1 bond between its N and the face's Al", "shortest_distances_Å": {"its N to the face's Al": 2.1}, "its_most_stretched_bond": "N–C, by 3%", "bader_charge_of_the_bound_molecule_e": 0.04, "binding_energy_eV": {"r²SCAN+rVV10": -1.44, "rev-vdW-DF2": -1.32, "optB88-vdW": -1.52, "HSE06-D3(BJ)": -1.51, "ωB97M-V": -1.55, "spread": "0.23 eV (16%)"}, "vibrations": "calculated", "desorption": {"log10_prefactor_per_second_at_250_C": 18.0, "log10_rate_constant_per_second": {"r²SCAN+rVV10": [2.4, 5.4, 7.4], "rev-vdW-DF2": [3.9, 6.6, 8.4], "optB88-vdW": [1.5, 4.7, 6.8], "HSE06-D3(BJ)": [1.7, 4.8, 6.9], "ωB97M-V": [4.5, 6.6]}}}, "fastest_reaction_by_r²SCAN+rVV10_at_250_C": {"equation": "OH* + aniline → NHPh* + H₂O", "sort": "condensation of its N–H with the face's O–H group", "lengths_at_its_top_Å": {"N–H, parting": 1.31, "H–O, forming": 1.21, "Al–N, forming": 1.96}, "barrier_eV": {"r²SCAN+rVV10": 1.57, "rev-vdW-DF2": 1.55, "optB88-vdW": 1.61, "ωB97M-V": 1.75}, "top_eV": {"r²SCAN+rVV10": 0.12, "rev-vdW-DF2": 0.23, "optB88-vdW": 0.08, "HSE06-D3(BJ)": 0.09, "ωB97M-V": 0.2, "spread": "0.15 eV (125%)"}, "reaction_energy_with_the_by_product_in_the_gas_eV": {"r²SCAN+rVV10": 0.28, "rev-vdW-DF2": 0.31, "optB88-vdW": 0.21, "HSE06-D3(BJ)": 0.16, "ωB97M-V": 0.24, "spread": "0.15 eV (54%)"}, "the_same_with_the_product_settled_to_a_lower_form_which_the_rates_do_not_use_eV": {"r²SCAN+rVV10": 0.14, "rev-vdW-DF2": 0.18, "optB88-vdW": 0.05, "HSE06-D3(BJ)": -0.06, "ωB97M-V": 0.05, "spread": "0.24 eV (171%)"}, "desorption_barrier_of_the_by_product_eV": {"r²SCAN+rVV10": 0.61, "rev-vdW-DF2": 0.57, "optB88-vdW": 0.6, "HSE06-D3(BJ)": 0.6, "ωB97M-V": 0.57, "spread": "0.04 eV (7%)"}, "vibrations": "calculated", "log10_prefactor_per_second_at_250_C": 12.6}, "log10_rate_of_the_fastest_reaction_per_site_per_second": {"rev-vdW-DF2": [-4.4, -2.4, -2.0], "optB88-vdW": [-5.0, -1.7, -0.8], "HSE06-D3(BJ)": [-4.9, -1.7, -0.9], "ωB97M-V": [-6.7, -3.1, -1.8]}, "other_reactions": [{"equation": "aniline → NHPh* + H*, by N–H scission", "r²SCAN+rVV10": {"reaction_energy_eV": -0.71}, "notes_on_the_results": {"doubts": ["At 250 °C its product mostly falls back."]}}]}}, "inhibitor_layers": {"Mo(110)": {"form": "a layer of C₆H₆N from aniline, held by N–Mo and C–Mo bonds (aniline → C₆H₆N* + ½ H₂)", "molecules_in_the_cell": 4, "molecules_per_nm2": 2.6, "height_Å": 2.8, "bonds_to_the_face": {"N–Mo": {"for_each_molecule": 2.2, "mean_Å": 2.29}, "C–Mo": {"for_each_molecule": 9.5, "mean_Å": 2.43}}, "share_of_the_face_hidden_from_above": 0.93, "widest_opening_from_above_Å": 1.1, "widest_opening_with_one_missing_Å": 4.7, "energy_of_adding_the_first_eV": {"r²SCAN+rVV10": -3.3, "rev-vdW-DF2": -3.06, "optB88-vdW": -2.84, "spread": "0.46 eV (14%)"}, "loss_by_H₂O": {"equation": "C₆H₆N* + H₂O → aniline + OH*", "doubts": ["Some of these results are doubtful; see the notes after them."], "top_eV": {"r²SCAN+rVV10": 0.91, "rev-vdW-DF2": 1.06, "optB88-vdW": 1.07, "spread": "0.16 eV (18%)"}, "note": "In r²SCAN+rVV10 its top is crossed far faster than this, and the rate is set by the escape of what leaves.", "reaction_energy_with_the_by_product_adsorbed_eV": {"r²SCAN+rVV10": 0.42, "rev-vdW-DF2": 0.57, "optB88-vdW": 0.59, "spread": "0.17 eV (40%)"}, "reaction_energy_with_the_by_product_in_the_gas_eV": {"r²SCAN+rVV10": 2.07, "rev-vdW-DF2": 1.86, "optB88-vdW": 1.59, "spread": "0.48 eV (23%)"}, "the_same_with_the_product_settled_to_a_lower_form_which_the_rates_do_not_use_eV": {"r²SCAN+rVV10": 1.45, "rev-vdW-DF2": 1.27, "optB88-vdW": 1.01, "spread": "0.44 eV (30%)"}, "vibrations": "calculated", "notes_on_the_results": {"doubts": ["The layer is crowded, in that its weakest molecule gains 0.5 eV less than a lone one in r²SCAN+rVV10. Any one molecule's loss can relieve that, so a fast loss may only thin the layer."]}}}, "Al₂O₃": {"form": "a layer of C₆H₆N from aniline, held by N–Al bonds, in place of some of the face's OH (aniline + OH* → C₆H₆N* + H₂O)", "molecules_in_the_cell": 5, "molecules_per_nm2": 4.5, "height_Å": 4.5, "bonds_to_the_face": {"N–Al": {"for_each_molecule": 1.4, "mean_Å": 1.93}}, "hydrogen_bonds": {"the face's O–H to its N": {"for_each_molecule": 0.4, "mean_Å": 2.1}}, "share_of_the_face_hidden_from_above": 0.94, "widest_opening_from_above_Å": 1.5, "widest_opening_with_one_missing_Å": 2.7, "face's_protons_left_in_the_cell": {"O–H": 3}, "energy_of_adding_the_first_eV": {"r²SCAN+rVV10": 0.14, "rev-vdW-DF2": 0.19, "optB88-vdW": 0.05, "HSE06-D3(BJ)": -0.06, "ωB97M-V": 0.06, "spread": "0.25 eV (179%)"}, "loss_by_heat": {"equation": "C₆H₆N* + H* → aniline", "doubts": ["Some of these results are doubtful; see the notes after them."], "top_eV": {"r²SCAN+rVV10": 0.21, "rev-vdW-DF2": 0.16, "optB88-vdW": 0.16, "HSE06-D3(BJ)": 0.21, "ωB97M-V": 0.24, "spread": "0.08 eV (38%)"}, "note": "In r²SCAN+rVV10 its top is crossed far faster than this, and the rate is set by the escape of what leaves.", "reaction_energy_with_the_by_product_adsorbed_eV": {"r²SCAN+rVV10": -0.53, "rev-vdW-DF2": -0.49, "optB88-vdW": -0.52, "HSE06-D3(BJ)": -0.57, "ωB97M-V": -0.64, "spread": "0.15 eV (28%)"}, "reaction_energy_with_the_by_product_in_the_gas_eV": {"r²SCAN+rVV10": 1.11, "rev-vdW-DF2": 1.03, "optB88-vdW": 1.32, "HSE06-D3(BJ)": 1.11, "ωB97M-V": 1.23, "spread": "0.29 eV (26%)"}, "vibrations": "calculated", "log10_rate_per_molecule_per_second": {"r²SCAN+rVV10": [0.8, 4.2, 6.6], "rev-vdW-DF2": [2.2, 5.4, 7.5], "optB88-vdW": [-1.5, 2.4, 5.0], "HSE06-D3(BJ)": [0.4, 3.9, 6.3], "ωB97M-V": [-1.8, 2.1, 4.8], "spread": [4.0, 3.3, 2.7]}, "notes_on_the_results": {"doubts": ["The layer is crowded, in that its weakest molecule gains 0.3 eV less than a lone one in r²SCAN+rVV10. Any one molecule's loss can relieve that, so a fast loss may only thin the layer."]}}, "loss_by_H₂O": {"equation": "C₆H₆N* + H₂O → aniline + OH*", "doubts": ["Some of these results are doubtful; see the notes after them."], "top_eV": {"r²SCAN+rVV10": 0.33, "rev-vdW-DF2": 0.37, "optB88-vdW": 0.35, "HSE06-D3(BJ)": 0.49, "ωB97M-V": 0.48, "spread": "0.16 eV (48%)"}, "reaction_energy_with_the_by_product_in_the_gas_eV": {"r²SCAN+rVV10": -0.2, "rev-vdW-DF2": -0.22, "optB88-vdW": -0.02, "HSE06-D3(BJ)": -0.06, "ωB97M-V": 0.0, "spread": "0.22 eV (110%)"}, "vibrations": "calculated", "notes_on_the_results": {"doubts": ["A stretch of its way has no located saddle, and a higher one may lie there.", "The layer is crowded, in that its weakest molecule gains 0.3 eV less than a lone one in r²SCAN+rVV10. Any one molecule's loss can relieve that, so a fast loss may only thin the layer."]}}, "notes_on_the_results": {"doubts": ["At 200 °C, with the inhibitor at 100 Pa and what it gives off at 0.1 Pa, this layer's free energy is about 1.2 eV a cell above that of the clean face, by r²SCAN+rVV10 and a lone molecule's thermal terms. So it would fill only with more of the inhibitor, or less of that gas."]}}}, "precursor_on_a_full_layer": {"Mo(110)": {"cell": "1.54 nm², with 140 atoms in the slab and its layer, 2×2 k-points and a cutoff of 510 eV", "whole_molecule": {"held_by": "no bond or hydrogen bond, going by distances", "shortest_distances_Å": {"its Ga to an inhibitor's C": 2.69}, "height_of_its_Ga_above_the_undisturbed_layer's_highest_heavy_atom_Å": 2.5, "bader_charge_of_the_bound_molecule_e": -0.05, "binding_energy_eV": {"r²SCAN+rVV10": -0.71, "rev-vdW-DF2": -0.6, "optB88-vdW": -0.76, "spread": "0.16 eV (23%)"}, "vibrations": "estimated", "desorption": {"log10_prefactor_per_second_at_250_C": 16.1, "log10_rate_constant_per_second": {"r²SCAN+rVV10": [9.0, 10.3, 11.2], "rev-vdW-DF2": [10.3, 11.4, 12.2], "optB88-vdW": [8.4, 9.9, 10.9], "spread": [1.9, 1.5, 1.3]}}}, "fastest_reaction_by_r²SCAN+rVV10_at_250_C": {"equation": "[C₆H₅N]H* + GaMe₃ → [C₆H₅N]GaMe₂* + CH₄, where the inhibitor's group is in square brackets", "sort": "an attack at the inhibitor's own N–H", "lengths_at_its_top_Å": {"N–H, parting": 1.36, "Ga–C, parting": 2.24, "H–C, forming": 1.45, "Ga–N, forming": 2.08}, "barrier_eV": {"r²SCAN+rVV10": 1.5, "rev-vdW-DF2": 1.54}, "top_eV": {"r²SCAN+rVV10": 0.79, "rev-vdW-DF2": 0.94, "optB88-vdW": 0.84, "spread": "0.15 eV (19%)"}, "reaction_energy_with_the_by_product_in_the_gas_eV": {"r²SCAN+rVV10": -0.67, "rev-vdW-DF2": -0.56, "optB88-vdW": -0.67, "spread": "0.11 eV (16%)"}, "desorption_barrier_of_the_by_product_eV": {"r²SCAN+rVV10": 0.17, "rev-vdW-DF2": 0.15, "optB88-vdW": 0.2, "spread": "0.05 eV (29%)"}, "vibrations": "estimated", "log10_prefactor_per_second_at_250_C": 9.8}, "log10_rate_of_the_fastest_reaction_per_site_per_second": {"r²SCAN+rVV10": [-10.7, -9.1, -8.0], "rev-vdW-DF2": [-12.5, -10.6, -9.2], "optB88-vdW": [-11.3, -9.6, -8.4], "spread": [1.8, 1.5]}, "other_reactions": [{"equation": "GaMe₃ → GaMe₂* + Me*", "doubts": ["Some of these results are doubtful; see the notes after them."], "r²SCAN+rVV10": {"reaction_energy_eV": 0.39}, "notes_on_the_results": {"doubts": ["At 250 °C its product mostly falls back.", "Its saddle wasn't followed down to the reactants and the products.", "The search moved inhibitors by up to 5.1 Å across the face, and the energies include that. No barrier to those moves was calculated, so the layer may block more than this shows."]}}, {"equation": "GaMe₃ → C₃H₈Ga* + H*, by C–H scission", "doubts": ["Some of these results are doubtful; see the notes after them."], "r²SCAN+rVV10": {"top_eV": 1.31, "reaction_energy_eV": -0.39}, "notes_on_the_results": {"doubts": ["The search moved inhibitors by up to 2.4 Å across the face, and the energies include that. No barrier to those moves was calculated, so the layer may block more than this shows."]}}]}, "Al₂O₃": {"note": "These take the layer as given, though r²SCAN+rVV10 doesn't show it to stay at 150 or 250 or 350 °C.", "cell": "1.11 nm², with 166 atoms in the slab and its layer, 1×1 k-points and a cutoff of 540 eV", "not_searched": ["The clean face's reaction GaMe₃ → GaMe₂* + Me* wasn't searched here."], "whole_molecule": {"held_by": "no bond or hydrogen bond, going by distances", "shortest_distances_Å": {"its Ga to an inhibitor's H": 2.61}, "height_of_its_Ga_above_the_undisturbed_layer's_highest_heavy_atom_Å": 2.2, "bader_charge_of_the_bound_molecule_e": -0.01, "binding_energy_eV": {"r²SCAN+rVV10": -0.42, "rev-vdW-DF2": -0.35, "optB88-vdW": -0.51, "HSE06-D3(BJ)": -0.44, "ωB97M-V": -0.46, "spread": "0.16 eV (38%)"}, "vibrations": "estimated", "desorption": {"log10_rate_constant_per_second": {"r²SCAN+rVV10": [12.4, "at once", "at once"], "rev-vdW-DF2": ["at once", "at once", "at once"], "optB88-vdW": [11.3, 12.2, 12.8], "HSE06-D3(BJ)": [12.2, 12.9, "at once"], "ωB97M-V": [12.0, 12.8, "at once"]}}}, "fastest_reaction_by_r²SCAN+rVV10_at_250_C": {"equation": "O–H* + GaMe₃ → O–GaMe₂* + CH₄", "doubts": ["Some of these results are doubtful; see the notes after them."], "sort": "exchange of its Me with the face's O–H", "lengths_at_its_top_Å": {"O–H, parting": 1.18, "Ga–C, parting": 2.13, "H–C, forming": 1.45, "Ga–O, forming": 2.95}, "barrier_eV": {"r²SCAN+rVV10": 1.39, "rev-vdW-DF2": 1.54, "optB88-vdW": 1.52, "HSE06-D3(BJ)": 1.55, "ωB97M-V": 1.34, "spread": "0.21 eV (15%)"}, "top_eV": {"r²SCAN+rVV10": 0.97, "rev-vdW-DF2": 1.19, "optB88-vdW": 1.01, "HSE06-D3(BJ)": 1.11, "ωB97M-V": 0.89, "spread": "0.30 eV (31%)"}, "reaction_energy_with_the_by_product_in_the_gas_eV": {"r²SCAN+rVV10": -0.95, "rev-vdW-DF2": -0.77, "optB88-vdW": -0.96, "HSE06-D3(BJ)": -0.89, "ωB97M-V": -1.1, "spread": "0.33 eV (35%)"}, "desorption_barrier_of_the_by_product_eV": "The products lie under 0.1 eV higher apart than where the path ended, which may be a strained state.", "vibrations": "calculated and estimated", "log10_prefactor_per_second_at_250_C": 8.5, "notes_on_the_results": {"doubts": ["Other bonds changed too, or an inhibitor was pushed up, and the energies include that."]}}, "log10_rate_of_the_fastest_reaction_per_site_per_second": {"r²SCAN+rVV10": [-15.1, -12.9, -11.4], "rev-vdW-DF2": [-17.8, -15.1, -13.2], "optB88-vdW": [-15.5, -13.2, -11.7], "HSE06-D3(BJ)": [-16.8, -14.2, -12.5], "ωB97M-V": [-14.1, -12.1, -10.7], "spread": [3.7, 3.0, 2.5]}}}, "precursor_on_a_layer_with_one_molecule_missing": {"Mo(110)": {"cell": "1.54 nm², with 127 atoms in the slab and its layer, 2×2 k-points and a cutoff of 510 eV", "not_searched": ["No further reaction was searched, since in the learned potential the precursor reacts freely with the face itself."], "whole_molecule": {"held_by": "bonding of its Ga to the face's Mo and bonding of its C to the face's Mo", "shortest_distances_Å": {"its Ga to the face's Mo": 2.7}, "height_of_its_Ga_above_the_undisturbed_layer's_highest_heavy_atom_Å": -0.1, "bader_charge_of_the_bound_molecule_e": -0.69, "binding_energy_eV": {"r²SCAN+rVV10": -1.98, "rev-vdW-DF2": -1.65, "optB88-vdW": -1.65, "spread": "0.33 eV (17%)"}, "vibrations": "estimated", "desorption": {"log10_prefactor_per_second_at_250_C": 19.6, "log10_rate_constant_per_second": {"r²SCAN+rVV10": [-3.1, 1.3, 4.2], "rev-vdW-DF2": [0.8, 4.4, 6.8], "optB88-vdW": [0.8, 4.4, 6.8], "spread": [3.9, 3.1, 2.6]}}}, "fastest_reaction_by_r²SCAN+rVV10_at_250_C": {"equation": "GaMe₃ → its products* (Ga–C parted)", "doubts": ["Some of these results are doubtful; see the notes after them."], "sort": "the reaction of a pose as DFT relaxed it", "reaction_energy_eV": {"r²SCAN+rVV10": -2.4, "rev-vdW-DF2": -2.09, "optB88-vdW": -2.07, "spread": "0.33 eV (14%)"}, "vibrations": "estimated", "notes_on_the_results": {"doubts": ["No barrier was found on the path to its product, so its rate is an upper limit.", "That nothing hinders its way from the gas is the learned potential's finding alone."]}}, "log10_rate_of_the_fastest_reaction_per_site_per_second": {"r²SCAN+rVV10": [4.4, 4.3, 3.8], "rev-vdW-DF2": [4.4, 4.1], "optB88-vdW": [4.4, 4.1, 1.7]}}, "Al₂O₃": {"note": "These take the layer as given, though r²SCAN+rVV10 doesn't show it to stay at 150 or 250 or 350 °C.", "cell": "1.11 nm², with 155 atoms in the slab and its layer, 1×1 k-points and a cutoff of 540 eV", "not_searched": ["The clean face's reaction GaMe₃ → GaMe₂* + Me* wasn't searched here."], "whole_molecule": {"held_by": "no bond or hydrogen bond, going by distances", "shortest_distances_Å": {"its C to the face's Al": 2.94}, "height_of_its_Ga_above_the_undisturbed_layer's_highest_heavy_atom_Å": -0.5, "bader_charge_of_the_bound_molecule_e": -0.04, "binding_energy_eV": {"r²SCAN+rVV10": -0.94, "rev-vdW-DF2": -0.77, "optB88-vdW": -1.02, "HSE06-D3(BJ)": -0.91, "ωB97M-V": -1.02, "spread": "0.25 eV (27%)"}, "vibrations": "estimated", "desorption": {"log10_prefactor_per_second_at_250_C": 16.1, "log10_rate_constant_per_second": {"r²SCAN+rVV10": [6.2, 8.1, 9.4], "rev-vdW-DF2": [8.3, 9.8, 10.8], "optB88-vdW": [5.3, 7.4, 8.7], "HSE06-D3(BJ)": [6.6, 8.5, 9.7], "ωB97M-V": [5.2, 7.3, 8.7], "spread": [3.1, 2.5, 2.1]}}}, "fastest_reaction_by_r²SCAN+rVV10_at_250_C": {"equation": "[C₆H₆N]* + GaMe₃ → Me* + [C₆H₆N]GaMe₂, where the inhibitor's group is in square brackets", "doubts": ["Some of these results are doubtful; see the notes after them."], "sort": "an attack at the N that anchors the inhibitor, with a ligand going to the face's Al", "lengths_at_its_top_Å": {"Ga–C, parting": 2.2, "Ga–N, forming": 2.08, "C–Al, forming": 2.2}, "barrier_eV": {"r²SCAN+rVV10": 1.28, "rev-vdW-DF2": 1.25, "optB88-vdW": 1.27, "HSE06-D3(BJ)": 1.3, "ωB97M-V": 1.27, "spread": "0.05 eV (4%)"}, "top_eV": {"r²SCAN+rVV10": 0.34, "rev-vdW-DF2": 0.48, "optB88-vdW": 0.25, "HSE06-D3(BJ)": 0.39, "ωB97M-V": 0.24, "spread": "0.24 eV (71%)"}, "reaction_energy_with_the_by_product_in_the_gas_eV": {"r²SCAN+rVV10": 0.7, "rev-vdW-DF2": 0.58, "optB88-vdW": 0.77, "HSE06-D3(BJ)": 0.79, "ωB97M-V": 0.8, "spread": "0.22 eV (31%)"}, "vibrations": "estimated", "log10_prefactor_per_second_at_250_C": 9.7, "notes_on_the_results": {"doubts": ["Its saddle is so flat that the precursor's and the reacting atoms' vibrations show no unstable mode, so it may be only a shoulder.", "Other bonds changed too, or an inhibitor was pushed up, and the energies include that."]}}, "log10_rate_of_the_fastest_reaction_per_site_per_second": {"r²SCAN+rVV10": [-7.3, -6.5, -5.8], "rev-vdW-DF2": [-9.1, -7.8, -6.9], "optB88-vdW": [-6.4, -5.6, -5.1], "HSE06-D3(BJ)": [-8.2, -7.0, -6.2], "ωB97M-V": [-6.3, -5.6, -5.0], "spread": [2.8, 2.2, 1.9]}, "other_reactions": [{"equation": "O–H* + GaMe₃ → O–GaMe₂* + CH₄", "r²SCAN+rVV10": {"reaction_energy_with_the_by_product_in_the_gas_eV": -0.93}}]}}, "comparison": {"about": "These are calculated steps on ideal slabs, and no forecast of whether or where a film grows, even where the methods agree. A rule that we built on such steps called 22 of 50 published cases of selective deposition rightly (44%), where always saying “no selectivity” gets 25. What follows comes from the same states as the rates above. The precursor's uptake is how often an empty site gains it for at least a second. Where the bound molecule stays that long, every collision is assumed to count, less any that a calculated saddle before that state turns back. Otherwise it's the collisions times the chance of its likeliest reaction that leaves its central atom there. It has a range where a product can fall back or carry that atom off, or where the whole molecule, if it ignored its neighbours, would fill most sites but leaves within a second, as the further step that uses that state up takes a second or no time. Where r²SCAN+rVV10 has a by-product leave within that second, its calculated exit is the further step, and gives no range. By our own criterion the inhibitor stays where a lone molecule takes the layer's form within 100 s at 100 Pa, and then can't return to the gas within a second. A form that loses an H to a metal, or an acidic one to a bare metallic nitride's N or a metal's adsorbed O (whose hop to the metal is assumed), stays instead unless it's over 0.2 eV uphill in free energy, with that H adsorbed or gone as H₂ at 0.1 Pa, and always where we lack the H's energy. The layer is then taken to be complete, unless heat removes one of its molecules, or takes one over the top of a scission on a metal (other than a β hydrogen's), within a second, which may only thin it, and the precursor then has no rate. Nor has it where a form that wouldn't last crosses such a top, or loses one of two fragments other than H, sooner than it returns to the gas. Otherwise, where no form stays the surface is taken to be clean, though a few molecules may still break there, and where only another form does, whose layer wasn't calculated, the precursor has no rate. A layer is full by our own cut-off on what a further molecule gains, and a missing molecule's site is as it was before the inhibitor came. Further bonds, cross-links and reactions of a molecule's leftover ligands are left out, and only a few sorts of loss were searched. A form that has given off a by-product is assumed not to return, though on a hydroxylated oxide it might, by taking a neighbouring OH's proton.", "the_inhibitor's_fate": {"Mo(110)": {"note": "These leave out its decomposition, which has no calculated rate.", "r²SCAN+rVV10": ["stays unless it decomposes", "stays unless it decomposes", "stays unless it decomposes"], "rev-vdW-DF2": ["stays unless it decomposes", "stays unless it decomposes", "stays unless it decomposes"], "optB88-vdW": ["stays unless it decomposes", "stays unless it decomposes", "stays unless it decomposes"]}, "Al₂O₃": {"r²SCAN+rVV10": ["reacts too slowly to stay", "thins or decomposes", "thins or decomposes"], "rev-vdW-DF2": ["reacts too slowly to stay", "reacts too slowly to stay", "reacts too slowly to stay"], "optB88-vdW": ["reacts too slowly to stay", "thins or decomposes", "thins or decomposes"], "HSE06-D3(BJ)": ["reacts too slowly to stay", "thins or decomposes", "thins or decomposes"], "ωB97M-V": ["reacts too slowly to stay", "reacts too slowly to stay", "thins or decomposes"]}}, "log10_of_the_precursor's_uptake_on_Mo(110)_over_that_on_Al₂O₃": {"without the inhibitor": {"r²SCAN+rVV10": [0.0, 0.0, 0.0], "rev-vdW-DF2": [0.0, 0.0, 0.3], "optB88-vdW": [0.0, 0.0, 0.0], "spread": [0.0, 0.0, 0.3]}}, "at_250_C": {"the inhibitor": "By r²SCAN+rVV10, on Mo(110) the inhibitor stays unless it decomposes, and on Al₂O₃ it thins or decomposes. On Mo(110) no rate is given for the layer's loss by heat. On Al₂O₃ heat removes a better-held molecule of the layer in about 10^-4 s (C₆H₆N* + H* → aniline, +1.1 eV). What that leaves can differ from the calculated gap. On Al₂O₃ H₂O removes a better-held molecule of the layer in very roughly 10^1 s (C₆H₆N* + H₂O → aniline + OH*, -0.2 eV). What that leaves can differ from the calculated gap. By rev-vdW-DF2 and ωB97M-V, on Al₂O₃ it reacts too slowly to stay.", "without the inhibitor": "By r²SCAN+rVV10, on Mo(110) the precursor is taken up by reacting (GaMe₃ → GaMe₂* + Me*), at about 10^4 s⁻¹. On Mo(110) DFT didn't search for a barrier on the way to that path's start, so the rate may be too high. On Al₂O₃ the precursor is taken up by reacting (O–H* + GaMe₃ → O–GaMe₂* + CH₄), at about 10^4 s⁻¹. Its calculated uptake is within tenfold on the two by all 3 methods. It's over 1 s⁻¹ on both by all 3 methods."}}, "run_times": {"about": "Measured hours of all the calculations that this pair draws on, most of which other records share. A card is a GPU.", "programs": ["dft", "dft", "PET-MAD-S 1.6.0", "simple-dftd3 1.7"], "r²SCAN+rVV10": {"core_hours": 1115.14}, "rev-vdW-DF2": {"core_hours": 132.02}, "optB88-vdW": {"core_hours": 154.6}, "HSE06-D3(BJ)": {"core_hours": 51.54, "card_hours": 0.11}, "ωB97M-V": {"core_hours": 114.08, "card_hours": 0.18}, "searches, and other runs": {"core_hours": 554.23, "card_hours": 0.31}}}